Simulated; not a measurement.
{"formula": "FeIn3Ti2O10", "space_group": "P2_1", "property": "refractive index and optical absorption", "method": {"name": "r²SCAN+U by independent particles, moved to HSE06's gap, without excitons, local fields, phonons or spin–orbit coupling", "program": "dft", "known_error": "We have no test on magnets, and in our tests on 54 other crystals with direct gaps over 1.2 eV, it missed the refractive index measured below the gap by 3% on average."}, "notes": ["In a magnet one shift for all transitions is crude, and those within an ion's own shell, which colour many such crystals, are missing.", "Spin–orbit coupling, which is left out, may change the gap and this spectrum.", "The onsets share the error of HSE06's gap. In our tests on 44 magnetic insulators of 3d metals, HSE06 missed the measured gap, mostly an edge of absorption, by 0.7 eV on average, and was usually too wide.", "The remaining notes are on the crystal's structure and ground state.", "In our tests on oxides, the gap in r²SCAN with a U missed measured ones by 0.5 eV on average, and was about as often too wide as too narrow.", "r²SCAN+U can choose the wrong magnetic order, or give one to a crystal that really has none."], "structure": {"cell": {"a": 5.925, "b": 10.119, "c": 6.411, "beta": 107.94}, "sites": [["Fe", "2a", 0.1901, 0, 0.493], ["In", "2a", 0.2289, 0.823, 0.9968], ["In", "2a", 0.2489, 0.153, 0.0027], ["In", "2a", 0.2712, 0.4882, 0.005], ["Ti", "2a", 0.2572, 0.6575, 0.5006], ["Ti", "2a", 0.303, 0.3101, 0.5093], ["O", "2a", 0.0531, 0.1985, 0.5031], ["O", "2a", 0.1061, 0.9881, 0.1641], ["O", "2a", 0.1411, 0.6559, 0.1689], ["O", "2a", 0.1431, 0.4727, 0.5005], ["O", "2a", 0.168, 0.32, 0.1714], ["O", "2a", 0.3359, 0.9888, 0.8323], ["O", "2a", 0.3601, 0.6562, 0.8321], ["O", "2a", 0.374, 0.8381, 0.4965], ["O", "2a", 0.3886, 0.3202, 0.8311], ["O", "2a", 0.4372, 0.1208, 0.494]], "relaxed_in": "r²SCAN+U (U = 2.5 eV on Fe and 1.4 eV on Ti)", "starting_structure": "a calculated one from the Materials Project"}, "values": {"refractive_index_at_long_wavelengths": 2.2, "electronic_permittivity": 4.82, "refractive_index_at_589_nm": 2.28, "refractive_index_at_589_nm_by_polarisation": {"perpendicular to the ab plane": 2.22, "along b": 2.26, "along a": 2.36}, "birefringence_at_long_wavelengths": 0.134, "birefringence_at_589_nm": 0.142, "abbe_number": 20, "onset_of_direct_absorption_at_1_per_μm_eV": 3.85, "onset_above_band_gap_eV": 0.28, "onset_of_direct_absorption_at_10_per_μm_eV": 4.3, "direct_absorption_at_589_nm_per_μm": 0, "efficiency_of_an_ideal_solar_cell_0.5_μm_thick_by_direct_absorption_percent": 0.2}, "ground_state": {"method": "r²SCAN+U", "program": "dft", "energy_above_hull_meV_per_atom": 11, "magnetic_order": "antiferromagnetic"}, "notes_on_the_results": {"notes": ["Every transition is moved up by 0.98 eV, which makes the least direct gap 3.64 eV, as in HSE06. The band gap in HSE06 is 3.56 eV, and without phonons nothing is absorbed between the two.", "The transition across r²SCAN+U's least direct gap is weak: its Kane energy 2|p|²/m is 0.03 eV, as a mean over polarisations. The first transition at that point whose mean Kane energy is 1 eV or more lies 0.47 eV higher.", "Some polarisation reaches 1 per μm at 3.80 eV, and at 3.93 eV all of them do, a spread of 0.14 eV. The first polarisation lies perpendicular to the ab plane and the last along b, 90° apart.", "Up to 11 eV, the mean ε₂, smoothed by 0.1 eV, has peaks of 6.6 at 5.4 eV and 4.5 at 8.9 eV."]}, "run_times": {"this_property": ["HSE06 single point with band energies (64 atoms, 8 k-points, bands at 5 k-points, spin-polarised): 4.3 min on 32 vCPUs (AMD EPYC).", "r²SCAN+U single point with independent-particle optics (64 atoms, 60 k-points, 15-point k-mesh for the optics, 506 bands, k·p interpolation between the k-points, spin-polarised): 7.3 min on 16 vCPUs (AMD EPYC).", "r²SCAN+U single point with independent-particle optics (64 atoms, 60 k-points, 1 k-point for the optics, 153 empty bands, spin-polarised): 9.2 min on 16 vCPUs (AMD EPYC).", "Together these used 6.7 vCPU-hours."]}}